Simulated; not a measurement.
{"subject": "A step of wet etching: the Si–O bond of Si(OH)₃–OTi(OH)₃, attacked in water by OH⁻, with 3 further water molecules", "context": "The cluster is a free molecule that stands for one site of a silicate of Ti, with no lattice to hold it. A metal starts with at most four neighbours here, fewer than it has in many solids, and so may react far more easily than its film. Its levels include its uptake of water, which is taken to be fast, so they aren't like for like with a nonmetal's. It can take up only the case's own few waters, which it shares with any second metal, so it may still have too few. The etchant is met in TMAH, KOH and ammonia baths. Clusters and etchants are crossed systematically, so this needn't be a workable etch, and one step's rate isn't a film's etch rate.", "cluster_smiles": "[OH][Ti]([OH])([OH])[O:2][Si:1](O)(O)O", "etchant_smiles": "[OH-:3]", "numbered_atoms": "1 is the centre, 2 leaves it, and 3 or an atom like it attacks. Protons on N, O, S and halogens are free to move, so the names are of the starting forms.", "total_charge": -1, "method": {"search": "A learned potential (OrbMol-v2), with a correction for the solvent that we fitted to DFT, searched at random for the complexes, intermediates and saddles, with protons passing directly or by way of the other molecules. It kept only paths on which the named etchant breaks the named bond, though a water may bind the centre too, and which leave the cluster's other bonds whole. So an attack by another of the molecules, on another bond or on a capping group may be faster. It also left out structures with a further bridge to a metal, which can be much lower. Most of that search ran on a quicker network that we taught to copy the potential, which then refined the lowest. A second search tried more of the waters on each metal, and other ways of sharing them and their protons, at the minima and saddles of the likelier paths, and a third did so again at those that then seemed to decide the barrier. DFT converged those that seemed clearly lower, and ωB97M-V chose among them. B3LYP-D4 binds each of a metal's ligands about 10 kJ/mol more weakly than ωB97M-V. That, and its liking for H₃O⁺, were then allowed for in choosing those forms, the paths and the side wells. All structures are closed shells, so no path by way of radicals, or of the solid's own electrons and holes, was searched.", "structures_and_vibrations": "B3LYP-D4 in PySCF, in a C-PCM continuum of water with SMD's radii (but at least 2 Å for metals), then converged the lowest candidates, followed each saddle downhill to both its ends by relaxations in short steps, and gave the vibrations, by differences of its forces. Its basis is def2-SVP on H to F, and def2-TZVP on heavier atoms without the main groups' f functions, with diffuse functions on N, chalcogens and halogens. Every structure, vibration and energy here is from DFT or beyond. ", "energies": "Final energies are single points by PySCF, in the def2-TZVPD basis with density fitting, in SMD's continuum of water at 25 °C, with SMD18's radii for Br and I and at least 2 Å for each metal. Elements past Kr have def2's scalar-relativistic core potentials, and there is no other relativity, no spin–orbit coupling and no counterpoise correction. The second continuum is C-PCM, with 1.2 times the van der Waals radii (1.32 Å for H, and at least 2.4 Å for metals) and no surface tensions. The values in a vacuum are on the same structures. There most ions with two or more negative charges don't bind their last electrons, which only the basis holds in. CCSD(T) is a composite estimate of its basis limit in a vacuum, with ωB97M-V's solvation energy added: Hartree–Fock in quadruple zeta, MP2's correlation extrapolated from triple and quadruple zeta (both by PySCF), and Psi4's DLPNO-CCSD(T) less its local MP2 in triple zeta, with its normal cut-offs, but for a tight one on pairs and looser ones on triples. The bases are jun-cc-pV(n+d)Z for H, B to F and Al to Cl, cc-pwCVnZ for the d block, and aug-cc-pwCVnZ less its highest diffuse shell for the heavier p block, with core potentials from Cu on. The d block's outer cores and the heavier p block's d shells are correlated, and other cores are frozen. On 14 small reactions of ours, the local approximation was 0.014 eV (0.6% of their mean size) from canonical CCSD(T) on average, and at most 0.04 eV (3%), and bound every complex a little too weakly.", "charges_and_bond_orders": "Charges, Wiberg's bond orders (both in intrinsic atomic orbitals) and frontier levels are ωB97M-V's in SMD. Atoms are numbered by their lines in that point's own structure, and angles are in degrees.", "free_energies": "A free energy adds to each method's energy the zero-point and thermal terms of a rigid rotor and harmonic oscillator, with Grimme's free-rotor entropy for soft modes, at 1 mol/L. Each state is the lowest arrangement that was found for it, with no symmetry number or entropy of conformers, so values are for one bond. Changes of conformer and of hydrogen bonds, the moves of protons away from an intermediate's centre or within the reactants' and products' complexes, and a metal's uptake of water are all taken to be fast.", "barriers_and_rates": "The barrier is the largest rise in free energy along the path, from the separate reactants, their complex, or any intermediate that is reached before that rise's top. B3LYP-D4, with estimated thermal terms, judges which minima off the path are so reached. But where such a minimum seemed deep enough to raise the barrier, and its way in lay within about 30 kJ/mol of that top, ωB97M-V at 25 °C settles it for all methods. Every method's barrier is along the path that is lowest by ωB97M-V, which needn't be its own lowest. Rates are Eyring's, with no tunnelling or recrossing. The continuum is that of pure water at 25 °C at every temperature, which is a rough stand-in for a hot or concentrated bath, and its own entropy is counted in the energy. Bringing molecules together costs a gas's entropy here, so a barrier from the separate reactants probably grows too fast with temperature, by roughly 15 kJ/mol in 100 K, and these rates give no reliable activation energy."}, "known_errors": "These calculations missed their check against measurements, in every method. On 31 measured rates of molecules in water, ωB97M-V's barriers are 13 kJ/mol (17%) off on average, which is over a hundredfold in rate. It orders 49 of 53 clearly different pairs of molecules' rates rightly, but its differences are about as far off as the measured ones are large. Against 19 etch rates of Si, Ge and their compounds, each taken as one site's barrier, it's 27 kJ/mol (30%) off, and orders only 16 of 21 clear pairs rightly, so it doesn't predict selectivities. Its 22 activation energies are 30 kJ/mol (51%) too low on average. No molecule tested an oxidation, fluoride's attack on Si, or any bond of Si or Ge but Si–O, and nothing tested HfO₂, ZrO₂, a low-k film or any III–V compound but AlN. For Si–O bonds, ωB97M-V's barriers are 13 kJ/mol (19%) too high on average for four methylsiloxanes with H₃O⁺ and OH⁻, but 30 (30%) too low against six etch rates of silica. Water's own path also runs in such a bath, so a barrier above water's doesn't mean that this etchant slows the step. In our own tests, three new searches in place of the one, with an earlier and less thorough way of following them up, moved 102 barriers by 4 kJ/mol (6%) on average, 13 of them by over 10, and by at most 26. Converging and vibrating the structures again in a triple-zeta basis on every atom moved 21 smaller cases' barriers by 1.2 kJ/mol (1.4%) on average, and by at most 4. The forces leave out the grid's response. Adding it, on a finer grid, moved 34 structures' free energies by 0.3 kJ/mol on average (0.4% of a typical barrier), and by at most 3.", "separate_reactants": {"about": "The zero of every level is the cluster alone at 1 mol/L, and the etchant together with its waters at 1 mol/L, each in the continuum. Its metal has taken up no more water there, so the other levels include any that it then binds.", "cluster": {"centre": "Si2", "centre's_charge": 1.95, "centre's_neighbours": [{"atoms": "Si2–O5", "group": "O(Ti), which leaves", "length_ang": 1.634, "bond_order": 0.74, "charge": -0.91, "hydrogen_bonds_accepted": 0}, {"atoms": "Si2–O1", "group": "OH", "length_ang": 1.634, "bond_order": 0.75, "charge": -0.92, "hydrogen_bonds_accepted": 0, "angle_from_the_leaving_atom": 112}, {"atoms": "Si2–O3", "group": "OH", "length_ang": 1.634, "bond_order": 0.74, "charge": -0.92, "hydrogen_bonds_accepted": 0, "angle_from_the_leaving_atom": 112}, {"atoms": "Si2–O4", "group": "OH", "length_ang": 1.641, "bond_order": 0.74, "charge": -0.93, "hydrogen_bonds_accepted": 0, "angle_from_the_leaving_atom": 107}], "highest_filled_eV": -11.263, "lowest_empty_eV": 0.496}, "etchant_with_its_waters": {"molecules": "OH⁻ + 3 H₂O", "highest_filled_eV": -9.85}}, "mechanism": "associative: the centre takes a new group, and the bond breaks afterwards", "lowest_path_found": [{"point": "the reactants' complex", "molecules": "SiTiH₅O₇⁻ + 4 H₂O", "free_energy_at_25_C_kJ_per_mol": {"ωB97M-V": -55.1, "PBE0-D3(BJ)": -57.3, "r²SCAN-D4": -60.2, "LC-ωPBE-D3(BJ)": -50.7, "ωB97M-V in C-PCM": -66.4}, "energy_without_thermal_terms_by_ωB97M-V_kJ_per_mol": -145.4, "centre": "Si6", "centre's_charge": 1.92, "centre's_neighbours": [{"atoms": "Si6–O5", "group": "O(Ti), which leaves", "length_ang": 1.618, "bond_order": 0.79, "charge": -0.96, "hydrogen_bonds_accepted": 0}, {"atoms": "Si6–O7", "group": "OH", "length_ang": 1.637, "bond_order": 0.75, "charge": -0.95, "hydrogen_bonds_accepted": 0, "angle_from_the_leaving_atom": 111}, {"atoms": "Si6–O8", "group": "OH", "length_ang": 1.643, "bond_order": 0.72, "charge": -0.93, "hydrogen_bonds_accepted": 1, "angle_from_the_leaving_atom": 111}, {"atoms": "Si6–O9", "group": "OH", "length_ang": 1.645, "bond_order": 0.73, "charge": -0.92, "hydrogen_bonds_accepted": 0, "angle_from_the_leaving_atom": 112}]}, {"point": "saddle 1", "what": "Between the two ends of its descents, Si6–O12 forms and H24 moves from O12 to O11.", "unstable_mode_per_cm": "513i", "that_mode_mostly_changes": ["O11–H24", "O12–H24"], "free_energy_at_25_C_kJ_per_mol": {"ωB97M-V": 3.8, "PBE0-D3(BJ)": 11.1, "r²SCAN-D4": -3.2, "LC-ωPBE-D3(BJ)": 10.4, "ωB97M-V in C-PCM": -6.5}, "energy_without_thermal_terms_by_ωB97M-V_kJ_per_mol": -83.7, "centre": "Si6", "centre's_charge": 1.87, "centre's_neighbours": [{"atoms": "Si6–O5", "group": "O(Ti), which leaves", "length_ang": 1.663, "bond_order": 0.69, "charge": -0.89, "hydrogen_bonds_accepted": 0}, {"atoms": "Si6–O7", "group": "OH", "length_ang": 1.737, "bond_order": 0.59, "charge": -0.91, "hydrogen_bonds_accepted": 1, "angle_from_the_leaving_atom": 96}, {"atoms": "Si6–O8", "group": "OH", "length_ang": 1.684, "bond_order": 0.67, "charge": -0.89, "hydrogen_bonds_accepted": 1, "angle_from_the_leaving_atom": 119}, {"atoms": "Si6–O9", "group": "OH", "length_ang": 1.673, "bond_order": 0.71, "charge": -0.92, "hydrogen_bonds_accepted": 0, "angle_from_the_leaving_atom": 117}, {"atoms": "Si6–O12", "group": "OH₂", "length_ang": 1.931, "bond_order": 0.4, "charge": -0.77, "hydrogen_bonds_accepted": 0, "angle_from_the_leaving_atom": 87}], "other_changing_bonds": [{"atoms": "O11–H24", "length_ang": 1.273, "bond_order": 0.36}, {"atoms": "O12–H24", "length_ang": 1.149, "bond_order": 0.48}]}, {"point": "intermediate 1", "what": "an adduct", "molecules": "SiTiH₇O₈⁻ + 3 H₂O", "free_energy_at_25_C_kJ_per_mol": {"ωB97M-V": -6.0, "PBE0-D3(BJ)": -1.6, "r²SCAN-D4": -6.9, "LC-ωPBE-D3(BJ)": -0.9, "ωB97M-V in C-PCM": -13.8}, "energy_without_thermal_terms_by_ωB97M-V_kJ_per_mol": -96.5, "centre": "Si6", "centre's_charge": 1.86, "centre's_neighbours": [{"atoms": "Si6–O5", "group": "O(Ti), which leaves", "length_ang": 1.773, "bond_order": 0.54, "charge": -0.81, "hydrogen_bonds_accepted": 0}, {"atoms": "Si6–O7", "group": "OH", "length_ang": 1.701, "bond_order": 0.65, "charge": -0.88, "hydrogen_bonds_accepted": 1, "angle_from_the_leaving_atom": 89}, {"atoms": "Si6–O8", "group": "OH", "length_ang": 1.709, "bond_order": 0.62, "charge": -0.86, "hydrogen_bonds_accepted": 2, "angle_from_the_leaving_atom": 88}, {"atoms": "Si6–O9", "group": "OH", "length_ang": 1.69, "bond_order": 0.69, "charge": -0.93, "hydrogen_bonds_accepted": 0, "angle_from_the_leaving_atom": 90}, {"atoms": "Si6–O10", "group": "OH", "length_ang": 1.755, "bond_order": 0.58, "charge": -0.97, "hydrogen_bonds_accepted": 0, "angle_from_the_leaving_atom": 177}]}, {"point": "saddle 2", "what": "Between the two ends of its descents, Si6–O5 breaks.", "unstable_mode_per_cm": "148i", "that_mode_mostly_changes": ["O5–Si6"], "free_energy_at_25_C_kJ_per_mol": {"ωB97M-V": 5.8, "PBE0-D3(BJ)": 13.3, "r²SCAN-D4": 5.5, "LC-ωPBE-D3(BJ)": 14.7, "ωB97M-V in C-PCM": 0.6}, "energy_without_thermal_terms_by_ωB97M-V_kJ_per_mol": -82.0, "centre": "Si6", "centre's_charge": 1.87, "centre's_neighbours": [{"atoms": "Si6–O5", "group": "O(Ti), which leaves", "length_ang": 2.147, "bond_order": 0.29, "charge": -0.78, "hydrogen_bonds_accepted": 1}, {"atoms": "Si6–O7", "group": "OH", "length_ang": 1.661, "bond_order": 0.72, "charge": -0.93, "hydrogen_bonds_accepted": 0, "angle_from_the_leaving_atom": 85}, {"atoms": "Si6–O8", "group": "OH", "length_ang": 1.668, "bond_order": 0.7, "charge": -0.93, "hydrogen_bonds_accepted": 0, "angle_from_the_leaving_atom": 82}, {"atoms": "Si6–O9", "group": "OH", "length_ang": 1.702, "bond_order": 0.63, "charge": -0.96, "hydrogen_bonds_accepted": 0, "angle_from_the_leaving_atom": 174}, {"atoms": "Si6–O12", "group": "OH", "length_ang": 1.659, "bond_order": 0.73, "charge": -0.94, "hydrogen_bonds_accepted": 0, "angle_from_the_leaving_atom": 87}]}, {"point": "the products' complex", "molecules": "TiH₃O₄⁻ + SiH₄O₄ + 3 H₂O", "free_energy_at_25_C_kJ_per_mol": {"ωB97M-V": -29.9, "PBE0-D3(BJ)": -31.6, "r²SCAN-D4": -37.2, "LC-ωPBE-D3(BJ)": -23.8, "ωB97M-V in C-PCM": -39.5}, "energy_without_thermal_terms_by_ωB97M-V_kJ_per_mol": -122.2, "centre": "Si6", "centre's_charge": 1.93, "centre's_neighbours": [{"atoms": "Si6–O5", "group": "O(Ti), which leaves", "length_ang": 3.5, "bond_order": 0, "charge": -0.8, "hydrogen_bonds_accepted": 2}, {"atoms": "Si6–O7", "group": "OH", "length_ang": 1.645, "bond_order": 0.73, "charge": -0.93, "hydrogen_bonds_accepted": 1}, {"atoms": "Si6–O8", "group": "OH", "length_ang": 1.632, "bond_order": 0.76, "charge": -0.95, "hydrogen_bonds_accepted": 0}, {"atoms": "Si6–O9", "group": "OH", "length_ang": 1.639, "bond_order": 0.74, "charge": -0.92, "hydrogen_bonds_accepted": 0}, {"atoms": "Si6–O10", "group": "OH", "length_ang": 1.636, "bond_order": 0.76, "charge": -0.95, "hydrogen_bonds_accepted": 0}]}], "barrier": {"at_25_C_kJ_per_mol": {"ωB97M-V": 61.0, "PBE0-D3(BJ)": 70.5, "r²SCAN-D4": 65.6, "LC-ωPBE-D3(BJ)": 65.4, "ωB97M-V in C-PCM": 67.1}, "range_over_the_methods_kJ_per_mol": 9.5, "that_range_as_percent_of_ωB97M-V's_barrier": 16, "by_ωB97M-V_it_runs": "from the reactants' complex to saddle 2", "its_parts_by_ωB97M-V_kJ_per_mol": {"energy_in_a_vacuum": 105.3, "the_continuum": -41.9, "zero_point_energy": -3.4, "thermal_enthalpy": -1.0, "minus_T_times_entropy": 2.0}, "the_same_rise_by_the_structures'_B3LYP-D4_kJ_per_mol": 80.5}, "rates": [{"celsius": 25, "barrier_by_ωB97M-V_kJ_per_mol": 61.0, "log10_of_the_rate_per_second_with_1_mol_per_L_of_etchant": {"ωB97M-V": 2.1, "PBE0-D3(BJ)": 0.4, "r²SCAN-D4": 1.3, "LC-ωPBE-D3(BJ)": 1.3, "ωB97M-V in C-PCM": 1.0}}, {"celsius": 80, "barrier_by_ωB97M-V_kJ_per_mol": 61.2, "log10_of_the_rate_per_second_with_1_mol_per_L_of_etchant": {"ωB97M-V": 3.8, "PBE0-D3(BJ)": 2.4, "r²SCAN-D4": 3.1, "LC-ωPBE-D3(BJ)": 3.2, "ωB97M-V in C-PCM": 2.9}}], "net_reaction": {"about": "That bond's reaction with the neutral reagent, between separate molecules in the continuum with no explicit water, each at 1 mol/L but for water, which is pure. Against eight measured equilibria, ωB97M-V's net reactions are 28 kJ/mol (109%) too favourable for the four in which HF replaces a borate's OH, and 6 (47%) off on average for the rest.", "smiles": "O + O[Si](O)(O)[O][Ti]([OH])([OH])[OH] >> O[Si](O)(O)O + [OH][Ti]([OH])([OH])[OH]", "free_energy_at_25_C_kJ_per_mol": {"ωB97M-V": 3.1, "PBE0-D3(BJ)": 5.1, "r²SCAN-D4": 3.7, "LC-ωPBE-D3(BJ)": 4.8, "CCSD(T)": 8.7, "ωB97M-V in C-PCM": 2.5}, "energy_without_thermal_terms_by_ωB97M-V_kJ_per_mol": 30.6}, "other_saddles_or_held_points": {"about": "These are the structures' own B3LYP-D4 energies, with no thermal terms, above the reactants' complex. None is on the paths above.", "list": [{"between": ["the reactants' complex", "an adduct"], "is_a_saddle": true, "energy_kJ_per_mol": 68.6, "changing_bonds_ang": ["Si–O 2.23"]}, {"between": ["intermediate 1", "an adduct"], "is_a_saddle": true, "energy_kJ_per_mol": 88.6, "changing_bonds_ang": ["Si–O 1.90", "O–H 1.28", "O–H 1.14"]}]}, "starts_in_the_search": 9750, "series": ["Si(OH)₃ bound to a metal through O, in which what changes is the group that leaves", "Si(OH)₃–OTi(OH)₃ with each etchant"], "structures_ang": {"the separate cluster": ["O 0.521 -0.227 -2.953", "Si -0.075 0.520 -1.628", "O 0.066 2.094 -2.047", "O -1.636 0.092 -1.358", "O 0.772 0.167 -0.277", "Ti 0.505 -0.461 1.419", "O 1.384 -2.027 1.698", "O -1.304 -0.715 1.428", "O 1.057 0.700 2.686", "H 0.491 -1.194 -2.992", "H -0.253 2.767 -1.428", "H -1.828 -0.224 -0.451", "H 1.195 -2.852 1.221", "H -1.922 -0.311 2.059", "H 1.029 1.670 2.623"], "the reactants' complex": ["O -1.737 0.375 1.927", "Ti -1.939 -0.269 0.169", "O -1.205 -1.794 0.046", "O -3.747 -0.367 -0.279", "O -1.085 0.945 -0.971", "Si 0.304 1.615 -1.459", "O 0.726 2.868 -0.495", "O 1.523 0.514 -1.454", "O 0.197 2.183 -3.000", "O 2.356 -0.012 1.237", "O 0.829 -2.250 1.799", "O 0.754 -2.024 -1.807", "O 0.578 1.957 2.056", "H -1.540 -0.245 2.646", "H -0.273 1.460 2.048", "H -4.165 -1.194 -0.560", "H 0.672 2.661 0.478", "H 1.274 -0.429 -1.665", "H -0.484 2.843 -3.195", "H 2.175 0.159 0.289", "H 0.076 -2.129 1.164", "H 1.250 -3.082 1.535", "H -0.007 -2.005 -1.167", "H 0.354 -2.197 -2.673", "H 1.857 -0.840 1.436", "H 1.258 1.258 1.895"], "saddle 1": ["O 1.631 -2.171 0.686", "Ti -0.177 -1.651 0.461", "O -0.754 -3.351 -0.052", "O -0.296 -1.114 2.284", "O 0.140 -0.459 -0.872", "Si 0.003 1.104 -1.422", "O 1.689 1.327 -1.780", "O 0.030 2.361 -0.301", "O -0.453 1.322 -3.017", "O -0.723 1.654 2.334", "O -2.120 -0.975 0.415", "O -1.872 0.978 -0.980", "O 3.238 0.066 0.179", "H 2.711 -0.739 0.385", "H -1.703 -3.446 -0.225", "H -0.584 0.680 2.337", "H 1.982 0.869 -2.581", "H 0.889 2.806 -0.256", "H -1.406 1.231 -3.161", "H -0.470 1.929 1.427", "H -2.558 -0.827 1.265", "H 0.499 -1.283 2.813", "H 1.926 -2.714 1.433", "H -2.076 0.093 -0.276", "H -2.249 1.780 -0.587", "H 2.706 0.529 -0.508"], "intermediate 1": ["O -0.287 -3.552 0.473", "Ti 0.005 -1.786 0.964", "O 1.479 -1.687 2.044", "O -1.448 -1.131 1.914", "O 0.213 -0.769 -0.434", "Si 0.329 0.632 -1.514", "O -1.366 0.609 -1.663", "O 1.005 1.509 -0.212", "O 1.260 -0.268 -2.599", "O 0.499 2.061 -2.518", "O -0.493 1.587 2.180", "O -3.260 -0.124 0.126", "O 3.001 0.477 1.351", "H -0.448 -3.820 -0.444", "H 2.103 -0.931 1.886", "H -2.197 -0.817 1.344", "H -1.690 1.338 -2.210", "H 1.247 2.410 -0.474", "H 1.359 -1.190 -2.321", "H 0.466 1.878 -3.467", "H 0.028 1.585 1.348", "H -0.857 0.680 2.222", "H -2.576 0.126 -0.548", "H -3.799 -0.805 -0.304", "H 2.298 0.878 0.781", "H 3.127 1.108 2.075"], "saddle 2": ["O 1.045 -1.607 2.266", "Ti -0.361 -0.621 1.483", "O -1.461 -1.802 0.612", "O -1.283 0.464 2.700", "O 0.239 0.535 0.364", "Si -0.229 2.498 -0.369", "O -1.006 1.700 -1.600", "O 1.434 2.636 -0.375", "O -0.434 4.070 -0.986", "O -1.195 -1.156 -2.051", "O 2.050 -3.123 0.173", "O -1.071 2.725 1.043", "O 1.496 -1.031 -1.602", "H 1.837 -1.154 2.597", "H -1.528 -1.504 -2.891", "H -2.104 0.188 3.136", "H -1.054 0.725 -1.577", "H 1.857 1.830 -0.046", "H -1.357 4.332 -1.100", "H -1.529 -1.696 -0.367", "H 1.691 -2.652 0.965", "H 1.454 -3.875 0.041", "H -1.189 1.964 1.650", "H -0.210 -1.251 -2.077", "H 1.732 -1.816 -1.056", "H 1.177 -0.382 -0.934"], "the products' complex": ["O -0.308 -0.030 -3.970", "Ti -0.340 0.362 -2.153", "O -1.231 1.971 -1.917", "O 1.435 0.561 -1.453", "O -1.063 -0.873 -1.235", "Si 1.300 -1.873 1.144", "O 0.580 -0.691 2.033", "O 2.479 -1.248 0.206", "O 2.071 -2.948 2.111", "O 0.161 -2.680 0.291", "O -1.744 2.374 0.804", "O -2.135 -0.274 1.212", "O 0.984 1.776 1.062", "H -0.563 -0.890 -4.336", "H -1.540 2.208 -1.014", "H 2.063 1.089 -1.972", "H 0.765 0.252 1.757", "H 2.176 -0.573 -0.464", "H 1.549 -3.471 2.736", "H -0.363 -2.090 -0.323", "H -2.012 1.448 1.048", "H -2.327 2.970 1.297", "H -1.311 -0.477 1.700", "H -1.879 -0.495 0.281", "H 1.186 1.483 0.145", "H 0.065 2.122 1.011"]}, "run_times": ["search by a learned potential (OrbMol-v2) plus a model of solvation (26 atoms): 779 s on 32 vCPUs (AMD EPYC).", "convergence of saddles, with the descents to their ends, by B3LYP-D4 in C-PCM water, in PySCF, 7 runs (26 atoms): 487 to 1,814 s each on 8 vCPUs (AMD EPYC, Intel Xeon).", "relaxation of the lowest candidates by B3LYP-D4 in C-PCM water, in PySCF, 4 runs (15 to 26 atoms): 236 to 929 s each on 8 vCPUs (AMD EPYC, Intel Xeon).", "search by a learned potential (OrbMol-v2) plus a model of solvation, 5 runs (11 to 26 atoms): 147 to 1,240 s each on 16 vCPUs (AMD EPYC).", "vibrations by B3LYP-D4 in C-PCM water, in PySCF, 6 runs (26 atoms): 465 to 794 s each on 32 vCPUs (AMD EPYC, Intel Xeon).", "def2-TZVPD single points in PySCF, in four functionals in SMD water, and in ωB97M-V also in C-PCM and a vacuum, 10 runs (26 atoms): 637 to 877 s each on 8 vCPUs (AMD EPYC, Intel Xeon).", "vibrations by B3LYP-D4 in C-PCM water, in PySCF (15 atoms): 231 s on 16 vCPUs (AMD EPYC).", "relaxation of the lowest candidates by B3LYP-D4 in C-PCM water, in PySCF, 4 runs (3 to 11 atoms): 17 to 163 s each on 4 vCPUs (AMD EPYC).", "vibrations by B3LYP-D4 in C-PCM water, in PySCF, 4 runs (3 to 11 atoms): 7 to 149 s each on 4 vCPUs (AMD EPYC).", "search by a learned potential (OrbMol-v2) plus a model of solvation, 3 runs (3 to 9 atoms): 10 to 208 s each on 4 vCPUs (AMD EPYC, Intel Xeon).", "def2-TZVPD single points in PySCF, in four functionals in SMD water, and in ωB97M-V also in C-PCM and a vacuum, 5 runs (3 to 15 atoms): 18 to 328 s each on 4 vCPUs (AMD EPYC, Intel Xeon)."]}